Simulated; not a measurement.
{"formula": "BaZnCl4", "space_group": "Pnna", "property": "effective masses", "method": {"name": "r²SCAN+rVV10 without spin–orbit coupling or phonons, as the bare bands' conductivity masses, averaged over each edge's carriers at 300 K", "program": "The DFT code and BoltzTraP2 26.3.1", "known_error": "We have no test on bands as narrow as its holes', whose masses depend strongly on the functional, and whose real carriers often hop as small polarons, while in our tests the electrons' masses of 12 semiconductors were 8% off HSE06's."}, "notes": ["A carrier's mass is the harmonic mean over directions.", "The distance to the next band is the least at one k-point, among the states within 0.1 eV of the edge.", "The remaining notes are on the crystal's structure and ground state.", "The gap of a halide in r²SCAN+rVV10 is typically 25 to 35% too narrow, by our tests."], "structure": {"cell": {"a": 7.237, "b": 9.762, "c": 9.485}, "sites": [["Ba", "4d", 0.1796, 0.25, 0.25], ["Zn", "4c", 0.25, 0, 0.6786], ["Cl", "8e", 0.0033, 0.5397, 0.314], ["Cl", "8e", 0.163, 0.685, 0.9486]], "relaxed_in": "r²SCAN+rVV10", "starting_structure": "a calculated one from the Materials Project"}, "values": {"electron_mass_mₑ": 0.51, "electron_masses_by_direction_mₑ": {"along a": 0.45, "along b": 0.51, "along c": 0.59}, "electron_density_of_states_mass_mₑ": 0.5, "effective_density_of_conduction_states_at_300_K_per_cm3": 8.7e+18, "conduction_bottom_at": "Γ", "distance_to_the_next_conduction_band_eV": 0.44, "hole_mass_mₑ": 3.0, "hole_masses_by_direction_mₑ": {"along c": 2.0, "along b": 3.2, "along a": 5.8}, "hole_density_of_states_mass_mₑ": 2.9, "effective_density_of_valence_states_at_300_K_per_cm3": 1.3e+20, "valence_top_at": "Γ", "distance_to_the_next_valence_band_eV": 0.01}, "ground_state": {"method": "r²SCAN+rVV10", "program": "dft", "energy_above_hull_meV_per_atom": 0, "magnetic_order": "none"}, "run_times": {"this_property": ["r²SCAN+rVV10 single point with band energies, 6 runs (24 atoms, 16 k-points): from 12 s (bands at 20 k-points) to 56 s (bands at 320 k-points) on 16 vCPUs (AMD EPYC), summing to 3.1 min.", "BoltzTraP2, band interpolation and Boltzmann transport (24 atoms, 14 bands, 290 irreducible k-points): 11 s on 4 vCPUs (AMD EPYC).", "Together these used 51 vCPU-minutes."]}}